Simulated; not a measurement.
{"formula": "Rb2Sr2(CO3)3", "space_group": "I2_13", "property": "phonon spectrum", "method": {"name": "harmonic phonons by finite displacements in r²SCAN", "program": "The DFT code for the forces and phonopy 4.13 for the dynamical matrices, with our own scripts for the force constants, their interpolation and the sums", "known_error": "In our tests of r²SCAN on insulators without moments, the highest optical frequency at Γ, without any longitudinal shift, was typically 1.3% from the measured one (91 crystals) and the entropy at 298 K 1.2% (62), with nine in ten within about 6 and 4%, but one soft polar mode was 30% too low. Those tests had phonopy's usual interpolation, and not this one, which hasn't been tested against measurement. It's least sure for the softest sound waves, which it can make too stiff or too soft, and so for the displacements, above all in layers, chains or molecules."}, "notes": ["The force constants are from frozen waves at 3 distinct wavevectors, on a superlattice that is at least 17 Å across.", "The LO–TO splitting is from Born charges and ε∞ found by perturbation theory with r²SCAN.", "The optical frequencies at Γ are without the shift of the longitudinal modes.", "The sums over the modes are given whether or not the crystal survives to each temperature, and leave out anharmonicity and thermal expansion.", "An instability between the calculated wavevectors could be missed, as could a weak one to a uniform strain.", "The Debye temperature is that of a Debye spectrum with the same mean frequency, and can lie far from the usual one, which rests on the sound waves.", "The remaining notes are on the crystal's structure and ground state.", "The gap in r²SCAN is typically 20 to 30% too narrow, by our tests."], "values": {"has_imaginary_modes": false, "highest_frequency_cm-1": 1521, "optical_frequencies_at_gamma_cm-1": [47, 47, 47, 77, 77, 77, 77, 81, 81, 81, 88, 88, 93, 93, 93, 100, 111, 111, 111, 121, 121, 121, 138, 138, 142, 142, 142, 142, 142, 142, 158, 158, 158, 169, 171, 171, 171, 176, 176, 176, 176, 176, 181, 181, 181, 206, 207, 207, 207, 218, 218, 227, 227, 227, 247, 247, 247, 700, 700, 700, 701, 701, 702, 703, 703, 703, 707, 707, 707, 873, 873, 873, 875, 875, 875, 1078, 1078, 1078, 1083, 1084, 1084, 1416, 1416, 1416, 1421, 1421, 1447, 1456, 1456, 1456, 1503, 1503, 1503], "highest_longitudinal_frequency_at_gamma_cm-1": 1514, "frequencies_at_zone_boundary_cm-1": {"H": [37, 37, 52, 54, 54, 54, 60, 60, 65, 65, 65, 85, 85, 85, 92, 99, 99, 99, 105, 105, 114, 114, 114, 135, 135, 135, 135, 141, 141, 141, 144, 144, 147, 154, 154, 160, 160, 160, 168, 168, 168, 177, 177, 177, 178, 186, 186, 186, 216, 216, 216, 221, 221, 221, 224, 224, 232, 252, 252, 252, 699, 699, 701, 701, 701, 703, 703, 703, 707, 707, 707, 709, 872, 872, 875, 875, 875, 876, 1078, 1078, 1078, 1084, 1084, 1084, 1413, 1413, 1413, 1437, 1437, 1437, 1444, 1460, 1460, 1521, 1521, 1521], "N": [44, 44, 53, 58, 63, 64, 65, 66, 72, 72, 74, 81, 82, 86, 88, 88, 97, 101, 108, 109, 113, 115, 122, 123, 128, 132, 134, 137, 141, 145, 148, 149, 150, 154, 154, 157, 159, 160, 165, 169, 171, 172, 176, 179, 182, 183, 189, 193, 197, 200, 210, 213, 218, 226, 227, 242, 243, 245, 254, 263, 699, 699, 700, 700, 701, 701, 702, 704, 706, 706, 708, 710, 872, 872, 873, 875, 876, 876, 1078, 1081, 1081, 1081, 1081, 1084, 1411, 1411, 1417, 1425, 1428, 1440, 1456, 1477, 1477, 1510, 1512, 1518]}, "dispersion_cm-1": {"(ζ, 0, 0)": {"ζ = 0": [0, 0, 0, 47, 47, 49, 77, 77, 77, 77, 81, 81, 81, 88, 88, 93, 93, 94, 99, 111, 111, 116, 121, 121, 125, "…", 1447, 1456, 1456, 1499, 1503, 1503, 1514], "ζ = 1/2*": [30, 33, 49, 57, 57, 63, 64, 66, 70, 74, 77, 80, 82, 85, 86, "…", 1459, 1479, 1512, 1516, 1518], "ζ = 1": [37, 37, 52, 54, 54, 54, 60, 60, 65, 65, 65, 85, 85, 85, 92, 99, 99, 99, 105, 105, 114, 114, 114, 135, 135, 135, 135, 141, 141, 141, 144, 144, 147, "…", 1413, 1413, 1413, 1437, 1437, 1437, 1444, 1460, 1460, 1521, 1521, 1521]}, "(ζ, ζ, 0)": {"ζ = 0": [0, 0, 0, 47, 47, 49, 77, 77, 77, 77, 81, 81, 81, 88, 88, 93, 93, 94, 99, 111, 111, 116, 121, 121, 125, "…", 1447, 1456, 1456, 1499, 1503, 1503, 1514], "ζ = 1/4*": [24, 33, 46, 51, 54, 57, 68, 69, 73, 75, 80, 80, 84, 85, 86, "…", 1464, 1489, 1506, 1511, 1515], "ζ = 1/2": [44, 44, 53, 58, 63, 64, 65, 66, 72, 72, 74, 81, 82, 86, 88, 88, "…", 1477, 1477, 1510, 1512, 1518]}, "(ζ, ζ, ζ)": {"ζ = 0": [0, 0, 0, 47, 47, 49, 77, 77, 77, 77, 81, 81, 81, 88, 88, 93, 93, 94, 99, 111, 111, 116, 121, 121, 125, "…", 1447, 1456, 1456, 1499, 1503, 1503, 1514], "ζ = 1/2*": [56, 56, 56, 56, 62, 62, 69, 69, 73, 73, 74, 74, 83, 83, 93, 93, 98, 98, 109, 109, 118, 118, 122, 122, 129, 129, 137, 137, 145, 145, 150, 150, "…", 1424, 1424, 1425, 1425, 1476, 1476, 1489, 1489, 1517, 1517], "ζ = 1": [37, 37, 52, 54, 54, 54, 60, 60, 65, 65, 65, 85, 85, 85, 92, 99, 99, 99, 105, 105, 114, 114, 114, 135, 135, 135, 135, 141, 141, 141, 144, 144, 147, "…", 1413, 1413, 1413, 1437, 1437, 1437, 1444, 1460, 1460, 1521, 1521, 1521]}}, "density_of_states": {"bin_width_cm-1": 100, "percent_of_modes": [18, 33, 12, 0, 0, 0, 3, 9, 6, 0, 6, 0, 0, 0, 9, 3]}, "mean_frequency_cm-1": 481, "mean_frequency_by_element_cm-1": {"Rb": 85, "Sr": 133, "C": 1006, "O": 472}, "debye_temperature_of_the_mean_frequency_K": 923, "widest_gap_cm-1": 424, "branch_groups": [{"branches": 60, "range_cm-1": [0, 275], "kinetic_energy_percent": {"O": 54, "Rb": 20, "Sr": 20}}, {"branches": 12, "range_cm-1": [699, 710], "kinetic_energy_percent": {"O": 92}}, {"branches": 6, "range_cm-1": [872, 876], "kinetic_energy_percent": {"C": 81, "O": 19}}, {"branches": 6, "range_cm-1": [1078, 1084], "kinetic_energy_percent": {"O": 100}}, {"branches": 12, "range_cm-1": [1409, 1521], "kinetic_energy_percent": {"C": 72, "O": 28}}], "zero_point_energy_meV_per_atom": 89.5, "vibrational_free_energy_meV_per_atom": {"50 K": 89, "100 K": 86, "200 K": 72, "298 K": 50, "600 K": -47, "1000 K": -228}, "vibrational_entropy_J_per_K_mol_atoms": {"50 K": 3.0, "100 K": 8.8, "200 K": 17.8, "298 K": 24.1, "600 K": 37.5, "1000 K": 48.8}, "isochoric_heat_capacity_J_per_K_mol_atoms": {"50 K": 5.6, "100 K": 11.0, "200 K": 14.8, "298 K": 17.0, "600 K": 21.1, "1000 K": 23.2}, "isochoric_specific_heat_at_298_K_J_per_g_K": 0.516, "mean_on_site_force_constant_N_per_m": {"Rb": 43, "Sr": 112, "C": 891, "O": 374}, "rms_displacement_along_one_axis_at_298_K_Å": {"Rb": 0.136, "Sr": 0.102, "C": 0.103, "O": 0.138}, "rms_displacement_along_one_axis_at_0_K_Å": {"Rb": 0.052, "Sr": 0.043, "C": 0.055, "O": 0.071}}, "structure": {"cell": {"a": 9.836}, "sites": [["Rb", "8a", 0.3106, 0.3106, 0.3106], ["Sr", "8a", 0.0404, 0.0404, 0.0404], ["C", "12b", 0.3413, 0, 0.25], ["O", "12b", 0.4732, 0, 0.25], ["O", "24c", 0.0193, 0.362, 0.2772]], "relaxed_in": "r²SCAN", "starting_structure": "a calculated one from the Materials Project"}, "ground_state": {"method": "r²SCAN", "program": "dft", "energy_above_hull_meV_per_atom": 1, "magnetic_order": "none"}, "notes_on_the_results": {"notes": ["For the interpolation, each force constant, apart from the dipoles' part, which is summed by Ewald's method, is shared among its pair's periodic images, with weights that fall as the seventh power of their distance, and the shares are then adjusted to meet Born and Huang's conditions of rotational invariance and zero stress. That leaves the modes at the superlattice's own wavevectors as they were calculated.", "The zone's boundary is listed only where a wave doubles the cell. The softest mode there has 68% of its kinetic energy on Rb and 24% on O. Rb moves furthest.", "The dispersion's lines are in the reciprocal axes of the conventional cell, and run from Γ up to the wave that doubles the primitive cell. A point with * is interpolated, which is least sure for the lowest branches, and can make a real mode imaginary, or an imaginary one real. At ζ = 0 the longitudinal modes have their shift for that direction. Only the lowest and the highest modes are listed, and … stands for the rest."]}, "run_times": {"this_property": ["r²SCAN single point (32 atoms, 32 k-points): 20 s on 4 vCPUs (AMD EPYC).", "r²SCAN single point, 75 runs: from 12 s (32 atoms, 32 k-points) to 32 s (64 atoms, 16 k-points) on 16 vCPUs (AMD EPYC), summing to 26 min.", "r²SCAN DFPT permittivity and Born charges with their ground state (32 atoms, 3×3×3 k-mesh, further k-points of its own for the field's response): 26 s on 16 vCPUs (AMD EPYC).", "phonopy, phonon spectrum and thermal properties from given force constants (32 atoms): 4 s on 4 vCPUs (AMD EPYC).", "phonopy, phonon spectrum and thermal properties from given force constants (32 atoms): 46 s on 1 vCPU (Intel Xeon).", "phonopy, phonon density of states from given force constants (32 atoms): 6 s on 1 vCPU (Intel Xeon).", "phonopy, phonon dispersion from given force constants (32 atoms): 2 s on 1 vCPU (Intel Xeon).", "Together these used 7.1 vCPU-hours."]}}